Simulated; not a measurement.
{"formula": "Cr6(P3O10)(P2O7)2", "space_group": "P2_1/m", "property": "effective masses", "method": {"name": "r²SCAN+U without spin–orbit coupling or phonons, as the bare bands' conductivity masses, averaged over each edge's carriers at 300 K", "program": "The DFT code and BoltzTraP2 26.3.1"}, "notes": ["A carrier's mass is the harmonic mean over directions.", "The distance to the next band is the least at one k-point, among the states within 0.1 eV of the edge.", "The moments are held in their order, which a real crystal may have lost at 300 K. Another order, even of nearly the same energy, can halve or double a heavy mass.", "Values are capped at 50 mₑ. A heavier mass is only rough, and the interpolation's noise can make it far too light.", "These masses can depend strongly on the U, and with the same U two codes differed by a quarter in one of our tests. Real carriers in such a crystal may hop as small polarons, which are left out.", "The remaining notes are on the crystal's structure and ground state.", "In our tests on oxides, the gap in r²SCAN with a U missed measured ones by 0.5 eV on average, and was about as often too wide as too narrow.", "r²SCAN+U can choose the wrong magnetic order, or give one to a crystal that really has none."], "caution": "Some of these results are doubtful; see the notes after them.", "values": {"electron_mass_mₑ": "over 50", "electron_masses_by_direction_mₑ": {"along b": "over 50", "at 17° from [101]": "over 50", "at 6° from [10−1]": "over 50"}, "electron_density_of_states_mass_mₑ": 14, "effective_density_of_conduction_states_at_300_K_per_cm3": 1.3e+21, "distance_to_the_next_conduction_band_of_its_spin_eV": 0.0, "hole_mass_mₑ": "over 50", "hole_masses_by_direction_mₑ": {"along b": "over 50", "at 8° from a": "over 50", "at 8° from the normal to the ab plane": "over 50"}, "hole_density_of_states_mass_mₑ": 14, "effective_density_of_valence_states_at_300_K_per_cm3": 1.4e+21, "distance_to_the_next_valence_band_of_its_spin_eV": 0.0}, "structure": {"cell": {"a": 5.277, "b": 27.452, "c": 6.358, "beta": 106.69}, "sites": [["Cr", "4f", 0.1917, 0.1865, 0.3069], ["Cr", "4f", 0.1622, 0.5994, 0.0584], ["Cr", "4f", 0.2267, 0.0513, 0.7042], ["P", "2e", 0.6345, 0.25, 0.1283], ["P", "4f", 0.3304, 0.1723, 0.8428], ["P", "4f", 0.2744, 0.609, 0.6052], ["P", "4f", 0.3351, 0.0301, 0.2175], ["O", "2e", 0.445, 0.25, 0.2687], ["O", "2e", 0.9299, 0.25, 0.2434], ["O", "4f", 0.1435, 0.1732, 0.9861], ["O", "4f", 0.096, 0.6273, 0.7413], ["O", "4f", 0.1593, 0.0537, 1.0066], ["O", "4f", 0.1104, 0.5938, 0.3739], ["O", "4f", 0.2065, 0.194, 0.62], ["O", "4f", 0.2073, 0.0349, 0.398], ["O", "4f", 0.4117, 0.5214, 0.1762], ["O", "4f", 0.4621, 0.1231, 0.8394], ["O", "4f", 0.3877, 0.5589, 0.7254], ["O", "4f", 0.4153, 0.7051, 0.0295], ["O", "4f", 0.5039, 0.1423, 0.3964]], "relaxed_in": "r²SCAN+U (U = 1 eV on Cr)", "starting_structure": "a calculated one from the Materials Project"}, "ground_state": {"method": "r²SCAN+U", "program": "dft", "energy_above_hull_meV_per_atom": 54, "magnetic_order": "antiferromagnetic"}, "notes_on_the_results": {"notes": ["Electrons: 160 mₑ along b, 430 at 17° from [101] and 480 at 6° from [10−1], with a harmonic mean of 280. Their density-of-states mass, with all bands and valleys, is 14.2 mₑ. At the edge's own wavevector, the next band of its spin lies 0.01 eV higher. Among the states within 0.1 eV of the edge, that vertical distance falls to zero.", "Holes: 180 mₑ along b, 190 at 8° from a and 610 at 8° from the normal to the ab plane, with a harmonic mean of 240. Their density-of-states mass, with all bands and valleys, is 14.4 mₑ. At the edge's own wavevector, the next band of its spin lies 0.01 eV lower. Among the states within 0.1 eV of the edge, that vertical distance falls to zero.", "The magnetic cell is twice as large as the crystal's primitive cell. That folds the bands, so the next band can be the same one, brought from another wavevector.", "The interpolation failed our checks on a uniform k-mesh of 30 points, so these masses are from one of 108, with any finer points near the band edges.", "A check of the slopes at some points suggests that the interpolation makes the electrons about 12% too heavy.", "The remaining notes are on the crystal's structure and ground state.", "The crystal's relaxation moved far from the starting structure."], "on_the_method": {"known_error": "We have no test on magnets or on bands as narrow as its electrons' and holes', whose masses depend strongly on the functional and the U, and whose real carriers often hop as small polarons."}}, "run_times": {"this_property": ["r²SCAN+U single point with band energies, 13 runs (148 atoms, 54 k-points, spin-polarised): from 4.4 min (bands at 1 k-point) to 68 min (bands at 160 k-points) on 16 vCPUs, summing to 4.3 h.", "BoltzTraP2, band interpolation and Boltzmann transport, 2 runs (148 atoms, 24 bands): 3 s (16 irreducible k-points) and 4 s (42 irreducible k-points) on 4 vCPUs.", "Together these used 69 vCPU-hours."]}}